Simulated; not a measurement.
{"title": "ClF₃ breaking its Cl–F bond, on a free monolayer of MoS₂", "sort": "an etchant's dissociation", "process": "chemical etching, by neutral molecules or atoms in a vacuum, with no ions, light or solvent", "equation": "the surface + ClF₃(g) → ClF₂ (near the surface, with no covalent bond to it) + F (on 1 S), where the ClF₂ is held as an anion, with a Bader charge of -0.8", "notation": "A star marks an atom that is bound to the rest of the solid, a dot a dangling bond, and (g) one molecule or atom in the gas.", "surface": "a free monolayer of MoS₂.", "molecules": ["ClF₃, chlorine trifluoride"], "series": [{"series": "A molecule breaks one of its bonds on a bare surface (the surface: a free monolayer of MoS₂)", "what_changes": "the etchant", "here": "ClF₃"}, {"series": "A molecule breaks one of its bonds on a bare surface (the etchant: ClF₃)", "what_changes": "the surface and its site", "here": "a free monolayer of MoS₂"}], "method": {"slab": "The sheet has the bulk crystal's lattice, and one atom is held so that it can't drift. For this record DFT relaxed all but the 1 held atoms of the slab's 48 (Mo₁₆S₃₂), in a periodic cell of 12.69 by 12.69 Å at 120° (1.40 nm²) that is 20 Å high.", "dft": "Plane-wave PAW DFT, with a cutoff of 570 eV (around which the plane waves fade out), a 2×2 mesh of k-points shifted from Γ by 0.5 and 0.5 of a step, Gaussian smearing of 0.01 eV and a dipole correction. Each gas is one molecule in a box, at the same cutoff. Structures were converged on r²SCAN+rVV10's own forces, to 0.03 eV/Å unless a doubt says otherwise, by our optimiser, in which a learned potential only chooses the next point. Each energy is then a single point with a search for lower electronic states, magnetic ones included. The values in HSE06-D3(BJ), rev-vdW-DF2 and RPBE are such single points on r²SCAN+rVV10's structures, and not those methods' own minima or saddles. RPBE has no dispersion term, so can put a state that dispersion binds, as it does a large adsorbed molecule, far too high.", "search": "Paths were searched with the potential PET-MAD (PET-MAD-S 1.6, learned from r²SCAN without spin), with D3(BJ) added. From 4 choices of reacting atoms it relaxed 112 poses with the bonds half made, tried to climb from 16 of them to saddles, and drove the bonds from 10 other starts, and found 23 paths, repeats included. The choices were of these sorts: with only F drawn to S; with F drawn to S and Cl to S. 5 of the lowest paths were then tried in DFT. The record gives one that runs downhill from the gas if there is one, and otherwise the lowest, preferring those without side reactions. Each saddle has a negative curvature in DFT, and was followed down on both sides. A lower path, or another reaction altogether, may exist. Any barrier between the gas and the path's start wasn't searched for in DFT. Beside those counts, a second search from 40 new starts, with another learned potential, offered DFT two further paths. The lowest product was sought from poses of the whole gas, and then by 552 relaxations in another learned potential, with the fragments set down at random sites or as in like cases' products. DFT relaxed 4 of the forms that those searches gave. The times that are listed leave out those searches' runs on the potentials.", "zero_point_terms": "They are harmonic, from the vibrations of 11 atoms at and around the reacting bonds, with all the others held.", "warnings": "The optimiser's points go through the program's interface for dynamics, which can warn of a trajectory's energy whenever the search jumps to an unrelated structure. A real change of electronic state at a given structure shows against its single point, and is then listed as a doubt."}, "known_errors": ["This sort of step hasn't been checked against measurements. Where 17 saddles from the same search were set against experiments, mostly for small molecules on silicon and metals, r²SCAN+rVV10's energy from the gas was off by 0.38 eV on average (70% of their mean size), and too low in 16.", "In a random 44 steps with a whole barrier, a harder search from another seed moved that by a mean 0.04 eV (3%), and lowered no highest saddle by over 0.05 eV, but in two it found only a barrier 0.3 or 0.5 eV (5 or 48%) higher. Of eight with a partial or stray path, it lowered one by 1.05 eV (75% of those barriers' mean). Of 11 with no barrier, it gave a saddle in one. ", "Energies are electronic ones, extrapolated to no smearing, with no zero-point, thermal or entropy terms and no spin–orbit coupling. They hold for this slab and coverage, and the slab's size wasn't varied for this case.", "The usual search tries only some starts, at nearby pairs of sites, so for a dissociation it can miss a much easier route, such as an attack from another side or by a farther atom."], "reacting_bonds": {"mechanism_searched": "One Cl–F bond parts. The halves were drawn towards open atoms of the surface, but are free to end anywhere, or to part further.", "site_and_mechanism": "with F drawn to S and Cl to S", "bonds_to_break": ["F51–Cl49"], "pairs_that_the_search_drew_together": ["S33–F51", "S34–Cl49"]}, "outcome": "One saddle was found on the path. The lowest product found with no other bond of the gas parted is another form of ClF₂ (near the surface, with no covalent bond to it) + F (on 1 S), where the ClF₂ is held as an anion, with a Bader charge of -0.8.", "values": [{"quantity": "barrier", "definition": "The energy of the saddle less that of the adsorbed complex. The path itself starts 0.13 eV above the latter, and no barrier between those two was calculated.", "eV": {"r²SCAN+rVV10": 0.39, "HSE06-D3(BJ)": 0.74, "rev-vdW-DF2": 0.19, "RPBE": 0.16}, "agreement": "The slab's 3 methods with dispersion span 0.55 eV, or 141% of r²SCAN+rVV10's value.", "zero_point_term_to_add_eV": {"r²SCAN+rVV10": -0.03}}, {"quantity": "saddle's energy from the gas", "definition": "The energy of the saddle less that of the reactants apart. It's negative where the saddle lies below the gas's level.", "eV": {"r²SCAN+rVV10": 0.03, "HSE06-D3(BJ)": 0.43, "rev-vdW-DF2": -0.19, "RPBE": 0.23}, "agreement": "The slab's 3 methods with dispersion disagree on the sign, and span 0.62 eV.", "zero_point_term_to_add_eV": {"r²SCAN+rVV10": -0.03}}, {"quantity": "reverse barrier", "definition": "The energy of the saddle less that of the path's end.", "eV": {"r²SCAN+rVV10": 0.44, "HSE06-D3(BJ)": 0.79, "rev-vdW-DF2": 0.25, "RPBE": 0.05}, "agreement": "The slab's 3 methods with dispersion span 0.54 eV, or 123% of r²SCAN+rVV10's value.", "zero_point_term_to_add_eV": {"r²SCAN+rVV10": -0.02}}, {"quantity": "largest rise", "definition": "Each method's own largest rise from one state to a later one, between the reactants and the products, among the states that it calculated. In r²SCAN+rVV10 it's from the adsorbed complex to the saddle.", "eV": {"r²SCAN+rVV10": 0.39, "HSE06-D3(BJ)": 0.74, "rev-vdW-DF2": 0.19, "RPBE": 0.23}, "agreement": "The slab's 3 methods with dispersion span 0.55 eV, or 141% of r²SCAN+rVV10's value.", "zero_point_term_to_add_eV": {"r²SCAN+rVV10": -0.03}}, {"quantity": "adsorption energy", "definition": "The energy of the adsorbed complex less that of the reactants apart. It's negative where the gas binds, before it reacts. Only places near the reacting sites were searched.", "eV": {"r²SCAN+rVV10": -0.37, "HSE06-D3(BJ)": -0.32, "rev-vdW-DF2": -0.38, "RPBE": 0.07}, "agreement": "The slab's 3 methods with dispersion agree on the sign, and span 0.06 eV, or 16% of r²SCAN+rVV10's value. RPBE, without dispersion, has the opposite sign to r²SCAN+rVV10.", "zero_point_term_to_add_eV": {"r²SCAN+rVV10": 0.01}}, {"quantity": "reaction energy", "definition": "The energy of the path's end less that of the reactants apart. It's negative where the step releases energy. The product is the minimum in which this path ends, and may not be the lowest.", "eV": {"r²SCAN+rVV10": -0.41, "HSE06-D3(BJ)": -0.36, "rev-vdW-DF2": -0.44, "RPBE": 0.18}, "agreement": "The slab's 3 methods with dispersion agree on the sign, and span 0.08 eV, or 20% of r²SCAN+rVV10's value. RPBE, without dispersion, has the opposite sign to r²SCAN+rVV10.", "zero_point_term_to_add_eV": {"r²SCAN+rVV10": 0.0}}, {"quantity": "reaction energy to the lowest product found", "definition": "The energy of the same bond's splitting, to the lowest product of a separate search over sites and conformers, which a learned potential proposed and DFT relaxed. No path to that product was calculated. This case's series take this value. In it Cl49 is bonded to F50 and F52; F51 is bonded to S33.", "eV": {"r²SCAN+rVV10": -0.58, "HSE06-D3(BJ)": -0.51, "rev-vdW-DF2": -0.63, "RPBE": 0.06}, "agreement": "The slab's 3 methods with dispersion agree on the sign, and span 0.12 eV, or 21% of r²SCAN+rVV10's value. RPBE, without dispersion, has the opposite sign to r²SCAN+rVV10."}], "rate_constants": {"about": "log₁₀ of rates in s⁻¹ over one saddle at one site, by harmonic transition-state theory. Each takes its method's energies, and r²SCAN+rVV10's quantum vibrations of the atoms that the zero-point terms cover, with those under 50 cm⁻¹ raised to that. The spread is that of the methods with dispersion. It isn't the whole error, since tunnelling, other paths, anharmonic motion and the other atoms' entropy are left out. None is given where a barrier is too low for the theory, or from a molecule that the method binds by under 3kT. They haven't been checked against measurements, and aren't rates of growth or etching.", "tables": [{"of": "From the gas over the saddle. It's for a free site and an ideal gas at 1 Torr, and holds while adsorbed molecules mostly desorb again. None is given where they would mostly fill the site.", "rates": [{"celsius": 25, "log10_per_second": {"r²SCAN+rVV10": 1.0, "HSE06-D3(BJ)": -5.8, "rev-vdW-DF2": 4.6, "RPBE": -2.5}, "spread_in_decades": 10.4}, {"celsius": 250, "log10_per_second": {"r²SCAN+rVV10": 1.5, "HSE06-D3(BJ)": -2.4, "rev-vdW-DF2": 3.6, "RPBE": -0.5}, "spread_in_decades": 6.0}, {"celsius": 600, "log10_per_second": {"r²SCAN+rVV10": 2.0, "HSE06-D3(BJ)": -0.3, "rev-vdW-DF2": 3.2, "RPBE": 0.8}, "spread_in_decades": 3.5}]}, {"of": "From the adsorbed complex over the saddle. The molecule can desorb instead, so this doesn't rank gases by how readily they react.", "rates": [{"celsius": 25, "log10_per_second": {"r²SCAN+rVV10": 6.2, "HSE06-D3(BJ)": 0.3, "rev-vdW-DF2": 9.6, "RPBE": null}, "spread_in_decades": 9.3}, {"celsius": 250, "log10_per_second": {"r²SCAN+rVV10": 9.0, "HSE06-D3(BJ)": 5.6, "rev-vdW-DF2": 10.9, "RPBE": null}, "spread_in_decades": 5.3}, {"celsius": 600, "log10_per_second": {"r²SCAN+rVV10": 10.5, "HSE06-D3(BJ)": 8.4, "rev-vdW-DF2": 11.6, "RPBE": null}, "spread_in_decades": 3.2}]}, {"of": "Backwards from the path's end over the saddle.", "rates": [{"celsius": 25, "log10_per_second": {"r²SCAN+rVV10": 5.5, "HSE06-D3(BJ)": -0.4, "rev-vdW-DF2": 8.6, "RPBE": null}, "spread_in_decades": 9.0}, {"celsius": 250, "log10_per_second": {"r²SCAN+rVV10": 8.6, "HSE06-D3(BJ)": 5.2, "rev-vdW-DF2": 10.4, "RPBE": null}, "spread_in_decades": 5.2}, {"celsius": 600, "log10_per_second": {"r²SCAN+rVV10": 10.3, "HSE06-D3(BJ)": 8.3, "rev-vdW-DF2": 11.3, "RPBE": null}, "spread_in_decades": 3.0}]}]}, "states": {"about": "All of these are r²SCAN+rVV10's, unless a key names another method. An atom's number is its place in the cell, and a bonded neighbour is any atom within about 1.3 times the sum of the covalent radii, which at a saddle can be a mere contact. Energies count from the surface before the step, with any arriving gas far away. An imaginary wavenumber is from DFT's curvature along a direction that the optimiser's model gave, so its size is a lower limit. A slab's gap and edges are those of the whole thin slab at its k-points, surface states and underside included, so they aren't the material's own. Those points omit Γ, so they can overstate even the slab's gap, and serve only to compare states. Where a molecule has no bound empty level, its LUMO is a state of its box. The dipole is the whole cell's, and is positive where its positive end is on top.", "in_order": [{"state": "the surface before the step", "is": "a minimum", "bonded_neighbours_Å": {"S33": "Mo20 2.40, Mo21 2.40, Mo17 2.40", "S34": "Mo18 2.40, Mo22 2.40, Mo17 2.40"}, "bader_charges_e": {"S33": -0.66, "S34": -0.66}, "gap_eV": {"r²SCAN+rVV10": 1.85, "HSE06-D3(BJ)": 2.28}, "band_edges_from_the_vacuum_eV": {"r²SCAN+rVV10": {"highest_filled": -6.19, "lowest_empty": -4.34}, "HSE06-D3(BJ)": {"highest_filled": -6.44, "lowest_empty": -4.16}}, "dipole_e_Å": 0.0}, {"state": "the arriving gas", "is": "a molecule of ClF₃", "lengths_Å": {"F51–Cl49": 1.61}, "bonded_neighbours_Å": {"Cl49": "F51 1.61, F50 1.71, F52 1.71", "F51": "Cl49 1.61"}, "bader_charges_e": {"Cl49": 1.31, "F51": -0.37}, "homo_lumo_gap_eV": {"r²SCAN+rVV10": 3.45, "HSE06-D3(BJ)": 5.12}}, {"state": "the adsorbed complex", "is": "a minimum off the path, the lowest that was found with the gas whole, which may lie at another site", "energy_eV": -0.37, "lengths_Å": {"F51–Cl49": 1.64, "Cl49–S39": 2.82, "F50–S43": 3.19}, "bonded_neighbours_Å": {"S39": "Mo22 2.39, Mo23 2.40, Mo27 2.40", "S43": "Mo31 2.40, Mo26 2.40, Mo27 2.40", "Cl49": "F51 1.64, F50 1.74, F52 1.74", "F50": "Cl49 1.74", "F51": "Cl49 1.64"}, "bader_charges_e": {"S39": -0.66, "S43": -0.63, "Cl49": 1.21, "F50": -0.49, "F51": -0.38, "sum over the atoms from the gas": -0.14}, "gap_eV": {"r²SCAN+rVV10": 1.7, "HSE06-D3(BJ)": 2.27}, "dipole_e_Å": -0.32}, {"state": "the path's start", "is": "a minimum", "energy_eV": -0.24, "lengths_Å": {"F51–Cl49": 1.62, "S33–F51": 3.2, "S34–Cl49": 3.45}}, {"state": "the saddle", "is": "a saddle", "energy_eV": 0.03, "lengths_Å": {"F51–Cl49": 2.02, "S33–F51": 2.04, "S34–Cl49": 3.88}, "imaginary_wavenumber_per_cm": 180, "bonded_neighbours_Å": {"S33": "F51 2.04, Mo17 2.36, Mo21 2.37, Mo20 2.38", "S34": "Mo18 2.40, Mo22 2.40, Mo17 2.40", "Cl49": "F52 1.74, F50 1.78, F51 2.02", "F51": "Cl49 2.02, S33 2.04"}, "bader_charges_e": {"S33": -0.41, "S34": -0.6, "Cl49": 0.83, "F51": -0.4, "sum over the atoms from the gas": -0.56}, "gap_eV": {"r²SCAN+rVV10": 0.91, "HSE06-D3(BJ)": 1.34}, "dipole_e_Å": -0.67}, {"state": "the path's end", "is": "a minimum", "energy_eV": -0.41, "lengths_Å": {"F51–Cl49": 2.93, "S33–F51": 1.58, "S34–Cl49": 3.07}, "bonded_neighbours_Å": {"S33": "F51 1.58, Mo20 2.33, Mo21 2.33, Mo17 2.35", "S34": "Mo18 2.39, Mo17 2.39, Mo22 2.40", "Cl49": "F52 1.75, F50 2.00", "F51": "S33 1.58"}, "bader_charges_e": {"S33": 0.21, "S34": -0.52, "Cl49": 0.32, "F51": -0.64, "sum over the atoms from the gas": -1.45}, "gap_eV": {"r²SCAN+rVV10": 0.7, "HSE06-D3(BJ)": 1.67}, "dipole_e_Å": -1.18}]}, "structures": {"about": "Positions in Å of the reacting groups and the atoms that hold them, with the vacuum along +z. The minima and saddles are r²SCAN+rVV10's. The slab is periodic in its plane, so two bonded atoms may be printed a cell apart.", "the path's start": "Mo17 0.00 1.83 7.55; Mo18 -1.59 4.58 7.55; Mo20 1.59 -0.92 7.56; Mo21 3.17 1.83 7.56; Mo22 1.59 4.58 7.55; S33 1.59 0.91 9.11; S34 0.00 3.67 9.10; Cl49 -0.04 3.50 12.54; F50 -1.60 2.98 12.03; F51 0.56 2.16 11.88; F52 1.56 3.92 12.99", "the saddle": "Mo17 -0.01 1.84 7.55; Mo18 -1.59 4.58 7.55; Mo20 1.58 -0.93 7.56; Mo21 3.18 1.85 7.56; Mo22 1.58 4.58 7.55; S33 1.57 0.93 9.04; S34 0.00 3.67 9.11; Cl49 0.42 2.23 12.68; F50 -1.11 2.49 11.81; F51 1.12 1.45 10.96; F52 1.97 1.91 13.40", "the path's end": "Mo17 -0.04 1.86 7.54; Mo18 -1.58 4.58 7.51; Mo20 1.60 -0.98 7.50; Mo21 3.23 1.85 7.51; Mo22 1.59 4.57 7.50; S33 1.62 0.89 8.89; S34 -0.01 3.70 9.07; Cl49 0.15 2.68 11.96; F50 -1.59 2.87 10.99; F51 1.75 0.74 10.46; F52 1.72 2.51 12.73"}, "run_times": ["search for the step's paths with the learned potential PET-MAD and D3(BJ) (52 atoms): 1,465 s on 16 vCPUs (AMD EPYC).", "starts for a second search with the learned potential PET-MAD and D3(BJ) (52 atoms): 200 s on 8 vCPUs (AMD EPYC).", "searches for saddles and their ends with a learned potential, and not DFT (52 atoms): 17 s on one shared H100.", "single points on a second search's paths with the learned potential PET-MAD and D3(BJ) (52 atoms): 70 s on 4 vCPUs (AMD EPYC).", "r²SCAN+rVV10 relaxation, with the learned potential PET-MAD choosing the steps, 8 runs (48 to 52 atoms): 62 to 207 s each on 16 vCPUs (AMD EPYC, AMD EPYC 9755, Intel Xeon 6975P-C).", "r²SCAN+rVV10 single point, with a search for lower electronic states, 11 runs (48 to 52 atoms): 163 to 380 s each on 16 vCPUs (AMD EPYC, AMD EPYC 9755, Intel Xeon 6975P-C).", "r²SCAN+rVV10 relaxation of a molecule in the DFT code, with the learned potential PET-MAD choosing the steps (4 atoms): 16 s on 8 vCPUs (AMD EPYC).", "r²SCAN+rVV10 single point of a molecule in the DFT code, with a search for lower electronic states (4 atoms): 16 s on 8 vCPUs (AMD EPYC).", "r²SCAN+rVV10 search for saddles and their ends in the DFT code, with the learned potential PET-MAD choosing the steps (52 atoms): 1,211 s on 16 vCPUs (AMD EPYC).", "rev-vdW-DF2 single point, with a search for lower electronic states, 2 runs (48 to 52 atoms): 108 to 179 s each on 16 vCPUs (AMD EPYC 9755, Intel Xeon).", "RPBE single point, with a search for lower electronic states, 2 runs (48 to 52 atoms): 53 to 147 s each on 16 vCPUs (AMD EPYC, AMD EPYC 9755).", "HSE06-D3(BJ) single point, with a search for lower electronic states (52 atoms): 30 s on one H100.", "rev-vdW-DF2 single point of a molecule in the DFT code, with a search for lower electronic states (4 atoms): 15 s on 8 vCPUs (AMD EPYC).", "RPBE single point of a molecule in the DFT code, with a search for lower electronic states (4 atoms): 6 s on 8 vCPUs (AMD EPYC).", "HSE06-D3(BJ) single point of a molecule in the DFT code, with a search for lower electronic states (4 atoms): 34 s on 8 vCPUs (Intel Xeon).", "HSE06-D3(BJ) single point, with a search for lower electronic states (48 atoms): 21 s on one H200.", "rev-vdW-DF2 single points on 3 structures in the DFT code, with a search for lower electronic states (52 atoms): 219 s on 16 vCPUs (AMD EPYC).", "RPBE single points on 3 structures in the DFT code, with a search for lower electronic states (52 atoms): 350 s on 16 vCPUs (Intel Xeon).", "HSE06-D3(BJ) single points on 3 structures in the DFT code, with a search for lower electronic states (52 atoms): 92 s on one H200.", "r²SCAN+rVV10 force constants by finite differences in the DFT code, 4 runs (48 to 52 atoms): 584 to 1,226 s each on 16 vCPUs (AMD EPYC, Intel Xeon).", "r²SCAN+rVV10 force constants by finite differences in the DFT code (4 atoms): 137 s on 8 vCPUs (Intel Xeon)."]}